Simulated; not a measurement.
{"formula": "HfPdPt", "space_group": "I4mm", "property": "relaxed structure and formation energy", "method": {"name": "r²SCAN", "program": "our DFT code", "known_error": "On alloys and other crystals with few anions or none in our tests, it missed measured formation enthalpies by 0.05 eV per atom and volumes by 1.5% on average. Its competing phases and elements may have used any of our builds. Put on one zero, their energies agreed within 0.13 meV per atom in nine of ten, but about one magnetic run in fifty ended in another state."}, "notes": ["A learned potential took the relaxation's first steps, and DFT finished it. No distortion of lower symmetry was looked for, except any that an order of spins or orbitals brings, so the crystal may be unstable against one.", "The values with spin–orbit coupling rest on a further run, with no atom moved. All the others leave it out. In our tests on six compounds, our DFT code and VASP differed by 0.01 eV per atom on average in the coupling's effect on the formation energy.", "The hull is built from a list of measured and predicted phases of these elements, in the same method. Most of those were relaxed by a learned potential and then loosely by DFT, which in a few left the potential's cell as it was.", "In our tests the cohesive energies of 22 transition metals missed by 0.4 eV per atom on average, and a compound carries its elements' errors in proportion.", "The states at the Fermi level are averaged over about 0.1 eV.", "The formation energy is relative to hcp Hf, fcc Pd (ferromagnetic in r²SCAN, unlike the real metal; the moments lower that metal by about 10 meV per Pd atom) and fcc Pt.", "Our list of phases has no other structure of this formula, so none was compared."], "structure": {"cell": {"a": 3.426, "c": 8.689}, "sites": [["Hf", "2a", 0, 0, 0], ["Pd", "2a", 0, 0, 0.3345], ["Pt", "2a", 0, 0, 0.6559]], "relaxed_in": "r²SCAN", "before_relaxation": {"source": "a calculated one from the Open Quantum Materials Database", "space_group": "I4mm", "cell": {"a": 3.445, "c": 8.725}, "sites": [["Hf", "2a", 0, 0, 0], ["Pd", "2a", 0, 0, 0.3343], ["Pt", "2a", 0, 0, 0.6551]]}}, "values": {"formation_energy_eV_per_atom": -0.997, "energy_above_hull_meV_per_atom": 66, "cohesive_energy_eV_per_atom": 6.38, "band_gap_eV": 0.0, "states_at_fermi_level_per_eV_per_atom": 0.53, "unenhanced_sommerfeld_coefficient_mJ_per_K2_per_mol_of_atoms": 1.25, "density_g_per_cm3": 15.63, "volume_Å3_per_atom": 17.0, "magnetic_order": "none", "formation_energy_with_spin_orbit_eV_per_atom": -0.98, "band_gap_with_spin_orbit_eV": 0.0, "states_at_fermi_level_with_spin_orbit_per_eV_per_atom": 0.54, "dimensions_of_bonding": 3, "is_polar": true, "nearest_neighbours_Å": {"Hf–Pt": 2.78, "Pd–Pt": 2.79}, "neighbours": {"Hf": "5 Pt (4 at 2.78 and 1 at 2.99 Å), 5 Pd (4 at 2.82 and 1 at 2.91 Å) and 4 Hf at 3.43 Å", "Pd": "5 Pt (1 at 2.79 and 4 at 2.88 Å) and 5 Hf (4 at 2.82 and 1 at 2.91 Å)", "Pt": "5 Hf (4 at 2.78 and 1 at 2.99 Å) and 5 Pd (1 at 2.79 and 4 at 2.88 Å)"}, "shortest_distances_of_other_pairs_Å": {"Pd–Pd": 3.43, "Pt–Pt": 3.43}, "lowest_mixture_of_other_formulas": [{"formula": "HfPd2Pt", "space_group": "P4/mmm", "share_of_atoms": 0.667, "formation_energy_eV_per_atom": -0.983, "structure_is_from": "Alexandria"}, {"formula": "HfPt", "space_group": "Cmcm", "share_of_atoms": 0.333, "formation_energy_eV_per_atom": -1.221, "structure_is_from": "the Materials Project"}], "energy_above_that_mixture_meV_per_atom": 66}, "notes_on_the_results": {"notes": ["No lower state came from starting with parallel or opposed spins."]}, "run_times": {"relaxation_and_ground_state": ["The learned potential PET-MAD, first guess at the structure, which DFT may not use (3 atoms): 15 s on 4 vCPUs (AMD EPYC).", "Our DFT code, r²SCAN single point, 8 runs: from 10 s (3 atoms, 600 k-points, light settings) to 42 s (6 atoms, 300 k-points, spin-polarised, light settings) on 4 vCPUs (Intel Xeon), summing to 3.1 min.", "Our DFT code, r²SCAN relaxation (3 atoms, 864 k-points, 5 steps): 19 s on 4 vCPUs (Intel Xeon).", "Our DFT code, r²SCAN relaxation (3 atoms, 4,000 k-points, 5 steps): 29 s on 16 vCPUs (Intel Xeon).", "Our DFT code, r²SCAN single point with band energies (3 atoms, 864 k-points, bands at 348 k-points): 27 s on 4 vCPUs (Intel Xeon).", "Our DFT code, r²SCAN single point with density of states (3 atoms, 3,087 k-points): 37 s on 4 vCPUs (Intel Xeon).", "Our DFT code, r²SCAN+SOC single point with density of states (3 atoms, 3,087 k-points): 25 s on 16 vCPUs (Intel Xeon).", "Together these used 34 vCPU-minutes."]}}